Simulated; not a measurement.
{"formula": "ScCrV2O6", "space_group": "P1", "property": "band gap", "method": {"name": "HSE06, without phonons or spin–orbit coupling", "program": "dft", "known_error": "In our tests on 44 magnetic insulators of 3d metals, HSE06 missed the measured gap, mostly an edge of absorption, by 0.7 eV on average, and was usually too wide."}, "notes": ["Whether the gap is direct is judged in the zone of the magnetic cell, which is twice as large as the crystal's primitive cell and folds its bands.", "Excitations within a partly filled d shell can absorb light far below this gap.", "The remaining notes are on the crystal's structure and ground state.", "r²SCAN+U can choose the wrong magnetic order, or give one to a crystal that really has none.", "With a U, an order of the d orbitals can distort a crystal far more than it really does."], "caution": "The crystal's structure or ground state is in some doubt; see the notes after the results.", "structure": {"cell": {"a": 5.076, "b": 5.089, "c": 5.47, "alpha": 90.7, "beta": 117.23, "gamma": 119.34}, "sites": [["Sc", "1a", 0, 0, 0], ["Cr", "1a", 0.9767, 0.4901, 0.4682], ["V", "1a", 0.5745, 0.2934, 0.8683], ["V", "1a", 0.5851, 0.7991, 0.3888], ["O", "1a", 0.0801, 0.891, 0.6669], ["O", "1a", 0.0946, 0.6878, 0.1859], ["O", "1a", 0.4634, 0.575, 0.6787], ["O", "1a", 0.4947, 0.4118, 0.1834], ["O", "1a", 0.7668, 0.0966, 0.1741], ["O", "1a", 0.7726, 0.1966, 0.6693]], "relaxed_in": "r²SCAN+U (U = 1 eV on Cr and 1 eV on V)", "starting_structure": "a calculated one from the Alexandria database"}, "values": {"band_gap_eV": 2.8, "gap_type": "indirect", "least_direct_gap_eV": 2.84, "sizes_of_the_largest_moments_within_atomic_spheres_μB": {"Cr": 2.44, "V": 1.5}}, "ground_state": {"method": "r²SCAN+U", "program": "dft", "energy_above_hull_meV_per_atom": 34, "band_gap_eV": 1.38, "magnetic_order": "antiferromagnetic"}, "notes_on_the_results": {"notes": ["The remaining notes are on the crystal's structure and ground state.", "The crystal's relaxation began in space group R3 with 10 atoms in the primitive cell, and didn't keep that symmetry.", "Against the structure on which the magnetic orders were first compared, the lowest one's relaxation strains the crystal by up to 1.2% and shifts atoms by up to 0.06 Å."]}, "run_times": {"this_property": ["HSE06 single point with band energies (20 atoms, 32 k-points, bands at 3 k-points, spin-polarised): 1.7 min on 16 vCPUs (AMD EPYC)."]}}